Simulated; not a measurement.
{"formula": "FeSnRuO6", "space_group": "P4_2nm", "property": "surface energy and work function", "of": {"face": "(0 0 1)", "terminations": ["half a plane of FeO2, with RuO2 at 1.47 Å beneath it as cut", "half a plane of FeO2, with SnO2 at 1.62 Å beneath it as cut"]}, "method": {"name": "r²SCAN on a slab", "program": "dft", "known_error": "In our r²SCAN tests on four faces of Fe and Ni, work functions were 0.25 to 1.0 eV too low, and Fe's mean surface energy matched measurement; other magnets' are untested."}, "notes": ["The slab was started in the crystal's magnetic order, and no other was tried at the face.", "The surface stress is rough: in our test on one face of a metal, it went from 0.8 to 1.9 N/m with the mesh and the thickness.", "The moments are sizes, for each element's outermost atoms, however deep those lie. Each is within a sphere whose radius is about 0.4 of its atom's shortest bond, so a change in that bond at the face changes the value by that alone.", "The cut leaves half of one plane on each side, and a face that ends in a whole plane can have very different values.", "The cut breaks 9.4 Fe–O (2.00 to 2.01 Å), 4.7 Ru–O (1.95 Å) and 4.7 Sn–O (2.07 Å) bonds per nm², for the two new faces together.", "The slab's two sides differ, so its energy and stress are their means, and any pair of numbers is in the order of the terminations.", "The slab's atoms weren't shaken in DFT, so any distortion that orders the orbitals at the face may have been missed. In our tests with a U on six faces whose ions have a choice of orbitals, shaking lowered two surface energies, by 12 and 23%.", "The slab is bare and stoichiometric. A learned potential (PET-OMat) chose its cut and starting positions, from which r²SCAN relaxed it, with its middle held. A reconstruction may have been missed, and no other thickness was tried.", "The values leave out spin–orbit coupling.", "The remaining notes are on the crystal's structure and ground state.", "Without a U, r²SCAN can turn an insulating oxide or halide with moments into a metal.", "The magnetic orders were compared without spin–orbit coupling, which is strong on Ru, and can change which is lowest.", "r²SCAN can give a metal moments that are too large, or that the real one lacks, and can choose the wrong order."], "caution": "Some of these results are doubtful; see the notes after them.", "structure": {"cell": {"a": 4.624, "c": 9.269}, "sites": [["Fe", "2a", 0, 0, 0], ["Sn", "2a", 0, 0, 0.3305], ["Ru", "2a", 0, 0, 0.6644], ["O", "4c", 0.1877, 0.1877, 0.8287], ["O", "4c", 0.1955, 0.1955, 0.5055], ["O", "4c", 0.2027, 0.2027, 0.1617]], "relaxed_in": "r²SCAN", "starting_structure": "a calculated one from the Alexandria database", "slab": {"atoms": 72, "thickness_A": 18.5, "surface_cell": {"a": 4.62, "b": 9.25, "gamma": 90.0}}}, "values": {"mean_surface_energy_J_per_m2": 1.7, "work_function_eV": [5.1, 6.12], "mean_tensile_surface_stress_averaged_over_directions_N_per_m": 0.6, "outer_atoms_move_out_from_slab_middle_A": [{"Fe": -0.26, "O": -0.08}, {"Fe": -0.28, "O": -0.07}], "moment_within_spheres_of_topmost_atoms_μB": [{"Fe": 3.38, "Ru": 1.21}, {"Fe": 3.42, "Ru": 1.3}], "their_moment_within_spheres_in_the_crystal_μB": [{"Fe": 3.8, "Ru": 1.47}, {"Fe": 3.8, "Ru": 1.47}]}, "ground_state": {"method": "r²SCAN", "program": "dft", "energy_above_hull_meV_per_atom": 42, "magnetic_order": "ferrimagnetic"}, "notes_on_the_results": {"notes": ["In r²SCAN+U (U = 2.5 eV on Fe) the crystal is a metal. Here it's relaxed and cut without the U, which our slabs keep only for closed shells, or for magnets with a clear gap. The slab's d or f electrons may still have settled in other orbitals than the crystal's, which isn't checked directly.", "Another cut of this face gives 1.79 J/m², as the mean of its two sides.", "Another cut of this face gives 1.87 J/m², as the mean of its two sides."]}, "run_times": {"this_property": ["The learned potential PET-OMat, first guess at the structure, which DFT may not use (18 atoms): 14 s on 4 vCPUs (AMD EPYC).", "The learned potential PET-OMat, screening and relaxations of candidate slabs, 4 runs: from 1.8 min (at most 96 atoms, 1 face) to 4.7 min (at most 96 atoms, 11 faces) on 16 vCPUs (AMD EPYC), summing to 12 min.", "r²SCAN relaxation in a fixed cell, 6 runs (spin-polarised, cell with vacuum): from 87 s (36 atoms, 64 k-points, 6 steps) to 6.2 min (72 atoms, 32 k-points, 10 steps) on 16 vCPUs (AMD EPYC), summing to 22 min.", "r²SCAN single point, 10 runs (spin-polarised): from 38 s (18 atoms, 1,008 k-points) to 6.8 min (72 atoms, 72 k-points, cell with vacuum) on 16 vCPUs (AMD EPYC), summing to 32 min.", "Together these used 18 vCPU-hours.", "These runs were for 6 cuts of its faces together."]}}